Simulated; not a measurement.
{"formula": "Na2S", "space_group": "Fm-3m", "property": "orbital make-up of the electronic states", "method": {"name": "r²SCAN, with Löwdin's projections of the states", "program": "our DFT code", "known_error": "In our tests on 61 crystals, our DFT code and VASP agreed within 0.05 eV on a centre and 1 point on a share nine times in ten, but another choice of orbitals often changes a share by 10 to 60% of itself, and typically moves a centre by 0.1 eV, or by 0.3 for an early metal's d and 0.7 for a metal's p."}, "notes": ["Our DFT code projects the states on free atoms' orbitals, made orthogonal by Löwdin's method, and our own script averages over energy, so counts and shares are approximate.", "A shell's centre is the mean energy of the middle 80% of its filled states, over all its element's atoms, and its marks are the means around their 10% and 90% points. Its count includes its share of the bonds, so a formally empty shell has one too.", "Energies are from the valence-band top, and states are counted down to −17 eV. A shell may have gaps between its marks, so its centre is a mean and needn't be a level. Weight in a distant band can pull a mark far out, and the centre too.", "The shares of the highest filled and the lowest empty state are means over any states that are degenerate with them. Those within 0.3 eV can differ, since a flatter band nearby can outweigh that state.", "The remaining notes are on the crystal's structure and ground state.", "The gap in r²SCAN is typically 20 to 30% too narrow, by our tests."], "caution": "Some of these results are doubtful; see the notes after them.", "structure": {"cell": {"a": 6.509}, "sites": [["Na", "8c", 0.25, 0.25, 0.25], ["S", "4a", 0, 0, 0]], "relaxed_in": "r²SCAN", "starting_structure": "a measured one from the Crystallography Open Database"}, "values": {"filled_shells": {"S 3p": {"electrons_per_atom": 5.4, "centre_eV": -0.59, "lower_mark_eV": -1.3, "upper_mark_eV": -0.1}}, "shares_within_0.3_eV_of_the_valence_band_top_percent": {"S 3p": 98, "the rest": 2}, "shares_within_0.3_eV_of_the_conduction_band_bottom_percent": {"S 3p": 5, "the rest": 95}, "shares_of_the_highest_filled_state_percent": {"S 3p": 99, "the rest": 1}, "shares_of_the_lowest_empty_state_percent": {"the rest": 100}}, "ground_state": {"method": "r²SCAN", "program": "our DFT code", "energy_above_hull_meV_per_atom": 0, "magnetic_order": "none"}, "notes_on_the_results": {"notes": ["The rest of the states lies in shells that aren't named, such as most elements' outer s, or in no orbital, as between the atoms. At the conduction-band bottom it is so large that the named shells are a poor description. Most metals' empty p shells aren't projected on, so their neighbours' counts and shares take in part of that weight.", "The remaining notes are on the crystal's structure and ground state.", "Learned potentials relaxed some other structures of this formula and put them higher, and DFT didn't calculate them, so one may still be lower."]}, "run_times": {"this_property": ["Our DFT code, r²SCAN single point with density of states (3 atoms, 7×7×7 k-mesh, 15×15×15 k-mesh for the density of states): 4 s on 4 vCPUs (AMD EPYC)."]}}